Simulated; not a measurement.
{"step": "Si• + H₂ → Si–H + H", "site": "a dangling bond on Si, backed by two O and one Si", "place": "1.4 Å into the amorphous SiO₂ from interface 1, strained Si₀.₇₅Ge₀.₂₅(110) under SiO₂", "stack": "SiO₂ on strained Si₀.₇₅Ge₀.₂₅(110)", "series": ["a molecule that passivates one dangling bond and frees an H atom (at H123, a dangling bond on Si, backed by two O and one Si) in a stack of SiO₂ on strained Si₀.₇₅Ge₀.₂₅(110), by the molecule", "the step X• + H₂ → X–H + H (X is the site's own atom), at the dangling bonds in a stack of SiO₂ on strained Si₀.₇₅Ge₀.₂₅(110)", "X• + H₂ → X–H + H (X is the site's own atom), at the dangling bond that H123 leaves in a stack of SiO₂ on Si(110), and in stacks of the same bonding, by the channel's share of Ge"], "model": "The clean cell has 231 atoms and is 10.9 × 11.5 Å in the plane. It repeats 19 Å of Si₀.₇₅Ge₀.₂₅ and 12 Å of amorphous SiO₂, with no vacuum. In the plane the Si₀.₇₅Ge₀.₂₅ has r²SCAN's lattice constant of Si (a = 5.444 Å). The alloy has its share of Ge in each plane, at random, but its atoms that bond to the film's anions are all Si, and so are those that bear H. Its band edges are those of a 16-atom cell, which in r²SCAN lay within 0.06 eV (about 10% of the gap) of the mean of six random 64-atom ones. The film is one small, fully bonded network of about 2.3 g/cm³, which stands in for the glass. The channel's atoms with one, two and three bonds to O number 10, 1 and 0 at interface 1, and 10, 0 and 0 at interface 2. The cell has the bonds of a model of SiO₂ on Si(110). That is one of 48 networks that were annealed by switching bonds under a model of springs, with six H atoms on chosen sorts of site. The learned potential PET-MAD relaxed the lowest, and r²SCAN chose among eight for a low energy, a clean gap, a small field in the channel and a usual density. The cell was aged until 47 anneals and pushes with PET-MAD proposed nothing that r²SCAN put 0.01 eV lower. r²SCAN then relaxed its atoms and its period. A real interface has many local structures, and this is only one.", "method": "Plane-wave PAW DFT in our DFT code, with waves that fade out about a cutoff of 510 eV and end at 561, the one k-point (¼, ¼, ¼) and 0.01 eV of Gaussian smearing. A model of springs sketched routes for this step, with its possible partners and the sides from which they meet. A learned potential followed those, and proposed 3 routes. The meta-GGA r²SCAN took a single point at each one's top, and relaxed the ends of each, with all atoms free in a fixed lattice. It ran a climbing-image nudged elastic band of five inner images on 3 of them, and the one with about the lowest top is given, with a preference for the named bonds and for low ends. The screened hybrid HSE06 then relaxed that route's ends and band again. The values in the double range-separated hybrid HISS and the long-range corrected hybrid LC-ωPBE are single points on HSE06's structures. The values in r²SCAN+rVV10 and the GGA RPBE are single points on r²SCAN's structures. The periodic images of each stage's fitted dipole are removed by this study's own model of layered dielectrics. Every functional's start, top and end were solved with a search for lower electronic states. This is one step at one site of one model, and another mechanism can be lower. The energies have no vibrations, tunnelling or temperature.", "known_errors": "Against 10 measured activation energies of H₂'s reaction with dangling bonds and of the H's loss, with zero-point terms, HSE06 was 0.35 eV off on average (16% of their size). That missed our marks, but beat predicting no change between like cases. The others' mean misses were: HISS 0.36 eV (17%), r²SCAN 0.39 eV (18%). At the Si and Ge of a channel, its barriers counted from H₂ in the gas were on average 0.33 eV too low (21%), and its energies to free an H atom 0.48 eV too high (18%). Some of the measured barriers count from H₂ dissolved in the oxide, which could move that first error by 0.1 eV (6%) either way. Those are all in Si, SiGe, SiC or SiO₂, and no other material's, passivant's or step's energy was checked. In 162 cases drawn at random, a wider search from another seed found a top over 0.1 eV lower in r²SCAN for 11, by up to 1.05 eV (65% of its barrier). In 124 cases, VASP's r²SCAN barrier on the same structures differed by 0.01 eV on average (0.9%). A site alone was relaxed once from the clean stack's structure, with no search for lower forms. ", "notes": ["In HSE06 and r²SCAN the H that is given off ends bonded to Si113, and not as a free atom."], "conventions": "The reaction energy is the end's less the start's. Each is this route's own local minimum, with the reactants or the products side by side, and their lowest form can lie well under it. Atoms keep their numbers in the clean stack, but for added ones and the site's own H, which follow those, and z runs across the layers. Each near atom is given in one periodic image, so a bond may cross the cell's edge. An IAO charge is an atom's charge in our DFT code's intrinsic atomic orbitals.", "bonds_in_HSE06": {"broken": ["H232–H233"], "formed": ["Si113–H233", "Si122–H232"]}, "barrier_eV": {"HSE06": 0.86, "HISS": 0.83, "LC-ωPBE": 0.8, "r²SCAN": 0.84, "r²SCAN+rVV10": 0.85, "RPBE": 1.04}, "reverse_barrier_eV": {"HSE06": 0.89, "HISS": 0.81, "LC-ωPBE": 0.7, "r²SCAN": 0.85, "r²SCAN+rVV10": 0.83, "RPBE": 1.01}, "reaction_energy_eV": {"HSE06": -0.02, "HISS": 0.02, "LC-ωPBE": 0.09, "r²SCAN": -0.01, "r²SCAN+rVV10": 0.02, "RPBE": 0.03}, "eV over the neutral dangling bond alone and H₂ in the gas": {"start": {"HSE06": 0.16, "HISS": 0.12, "LC-ωPBE": 0.16, "r²SCAN": 0.09, "r²SCAN+rVV10": -0.01, "RPBE": 0.38}, "top": {"HSE06": 1.02, "HISS": 0.95, "LC-ωPBE": 0.96, "r²SCAN": 0.93, "r²SCAN+rVV10": 0.84, "RPBE": 1.42}, "end": {"HSE06": 0.14, "HISS": 0.14, "LC-ωPBE": 0.25, "r²SCAN": 0.08, "r²SCAN+rVV10": 0.01, "RPBE": 0.42}}, "eV over the neutral passivated site alone and a free H atom": {"start": {"HSE06": -0.58, "HISS": -0.52, "LC-ωPBE": -0.46, "r²SCAN": -0.76, "r²SCAN+rVV10": -0.84, "RPBE": -0.62}, "top": {"HSE06": 0.29, "HISS": 0.31, "LC-ωPBE": 0.33, "r²SCAN": 0.08, "r²SCAN+rVV10": 0.01, "RPBE": 0.43}, "end": {"HSE06": -0.6, "HISS": -0.5, "LC-ωPBE": -0.37, "r²SCAN": -0.77, "r²SCAN+rVV10": -0.82, "RPBE": -0.58}}, "reaction_energy_between_the_separated_parts_eV": {"HSE06": 0.73, "HISS": 0.64, "LC-ωPBE": 0.62, "r²SCAN": 0.85, "r²SCAN+rVV10": 0.83, "RPBE": 1.0}, "agreement_of_the_functionals": {"spread_of_the_barrier": "0.24 eV, or 28% of HSE06's barrier", "all_give_the_reaction_energy_one_sign": false}, "paths": {"HSE06": {"distance_along_it_angstrom": [0.0, 0.81, 1.71, 4.27, 5.76, 6.66, 8.65], "uncorrected_energy_eV": [0.0, 0.02, 0.1, 0.36, 0.37, 0.86, -0.02], "lengths_angstrom": {"Si113–H233": [5.19, 5.08, 4.59, 3.94, 3.39, 3.13, 1.61], "Si122–H232": [3.48, 3.08, 2.68, 2.19, 2.25, 1.52, 1.47], "H232–H233": [0.74, 0.74, 0.74, 0.76, 0.75, 1.36, 2.85]}}, "r²SCAN": {"distance_along_it_angstrom": [0.0, 0.97, 2.19, 4.3, 6.48, 7.51, 9.47], "uncorrected_energy_eV": [0.0, 0.05, 0.03, 0.27, 0.4, 0.84, -0.01], "lengths_angstrom": {"Si113–H233": [5.16, 5.45, 5.0, 4.23, 3.6, 3.14, 1.6], "Si122–H232": [3.49, 3.4, 3.04, 2.29, 2.18, 1.51, 1.47], "H232–H233": [0.74, 0.74, 0.74, 0.75, 0.76, 1.42, 2.81]}}}, "hydrogen's_vibrations_in_r²SCAN": {"moving_atoms_with_all_others_held": ["H232", "H233"], "harmonic_modes_per_cm": {"start": [211, 274, 307, 347, 447, 4432], "top": ["341i", 415, 482, 640, 845, 1877], "end": [478, 549, 739, 831, 1529, 2246], "H₂ in the gas": [4437]}, "zero_point_energy_to_add_eV": {"barrier": {"H": -0.109, "D": -0.077}, "top_over_H₂_in_the_gas": {"H": -0.01, "D": -0.01}, "reverse_barrier": {"H": -0.131, "D": -0.093}, "reaction_energy": {"H": 0.022, "D": 0.016}}}, "rates": {"about": "Estimates as (kT/h) exp(−barrier/kT), with any zero-point term above, and with no entropy or tunnelling. They are for atoms that already lie as at that end, so the supply of a reactant isn't in them. A barrier under 0.15 eV has none, nor has a path with no top between its ends, or an end that is held or that lies over a dip. The isotope ratio is from the harmonic partition functions of the modes above. An error of 0.1 eV is a factor of 18 at 125 °C, and of 6 at 400 °C.", "forward at 125 °C": {"log10_per_second": {"HSE06": 3.4, "HISS": 3.8, "LC-ωPBE": 4.2, "r²SCAN": 3.7, "r²SCAN+rVV10": 3.5, "RPBE": 1.1}, "spread_in_decades": 3.1, "rate_over_that_with_D_for_every_moving_H": 4.2}, "forward at 400 °C": {"log10_per_second": {"HSE06": 7.5, "HISS": 7.7, "LC-ωPBE": 8.0, "r²SCAN": 7.7, "r²SCAN+rVV10": 7.6, "RPBE": 6.2}, "spread_in_decades": 1.8, "rate_over_that_with_D_for_every_moving_H": 2.8}, "reverse at 125 °C": {"log10_per_second": {"HSE06": 3.3, "HISS": 4.3, "LC-ωPBE": 5.7, "r²SCAN": 3.8, "r²SCAN+rVV10": 4.1, "RPBE": 1.8}, "spread_in_decades": 3.9, "rate_over_that_with_D_for_every_moving_H": 2.9}, "reverse at 400 °C": {"log10_per_second": {"HSE06": 7.5, "HISS": 8.1, "LC-ωPBE": 8.9, "r²SCAN": 7.8, "r²SCAN+rVV10": 7.9, "RPBE": 6.6}, "spread_in_decades": 2.3, "rate_over_that_with_D_for_every_moving_H": 1.9}}, "electrons_in_HSE06": {"gap of Si₀.₇₅Ge₀.₂₅, eV": 0.9, "start": {"iao_charges": {"H232": -0.02, "H233": 0.02, "Si122": 1.03}, "hirshfeld_spins": {"Si122": 0.55, "Si113": 0.13}, "localised orbitals over the valence edge of Si₀.₇₅Ge₀.₂₅": [{"eV": -0.22, "spin": "up", "filling": 1.0, "largest_shares": {"Si122": 0.38, "Si113": 0.14}}]}, "top": {"iao_charges": {"H232": -0.13, "H233": -0.03, "Si122": 1.21}, "hirshfeld_spins": {"H233": 0.55, "Si122": 0.12}}, "end": {"iao_charges": {"H232": -0.16, "H233": -0.06, "Si122": 1.22}, "hirshfeld_spins": {"Ge105": 0.15, "H233": 0.14, "Si117": 0.12, "Si113": 0.11}, "localised orbitals over the valence edge of Si₀.₇₅Ge₀.₂₅": [{"eV": 0.06, "spin": "up", "filling": 1.0, "largest_shares": {"H233": 0.13, "Ge105": 0.13, "Si113": 0.1, "Si117": 0.1}}, {"eV": 0.92, "spin": "down", "filling": 0.0, "largest_shares": {"H233": 0.14, "Ge105": 0.12, "Si117": 0.09, "Si113": 0.08}}]}}, "ends_in_HSE06": {"start": [{"atom": "H232", "bonds_angstrom": {"H233": 0.742}}, {"atom": "H233", "bonds_angstrom": {"H232": 0.742}}, {"atom": "Si122", "bonds_angstrom": {"O228": 1.621, "O189": 1.629, "Si113": 2.338}, "bond_angles_degrees": [110.9, 112.3, 114.1]}], "end": [{"atom": "H232", "bonds_angstrom": {"Si122": 1.47}}, {"atom": "H233", "bonds_angstrom": {"Si113": 1.606}}, {"atom": "Si122", "bonds_angstrom": {"H232": 1.47, "O228": 1.619, "O189": 1.628, "Si113": 2.339}, "bond_angles_degrees": [107.1, 107.2, 107.7, 109.9, 112.1, 112.4]}]}, "near_atoms_in_HSE06_angstrom": {"start": {"H233": [1.81, 2.66, 2.25], "H232": [1.5, 2.95, 1.64], "O175": [-1.61, -0.58, 1.75], "O193": [-0.06, 2.33, -0.98], "O205": [0.01, -2.33, -1.21], "O176": [-2.51, -0.12, -0.75], "Si122": [2.63, 0.11, -0.02], "O207": [-1.94, 1.92, 0.75], "O202": [0.59, -1.63, 2.42], "Si130": [-0.49, -0.53, 2.93], "Si113": [2.07, 0.16, -2.29], "Si117": [0.94, -1.88, -2.49], "Si155": [-1.18, 3.07, -0.1], "O163": [-0.17, 1.06, 3.12], "Si118": [0.82, 2.17, -2.37], "O189": [3.35, -1.27, 0.45], "O228": [3.5, 1.4, 0.42], "O177": [-0.56, 4.13, 0.95], "Si108": [-1.89, 0.2, -4.16], "Ge106": [-0.49, -1.75, -4.36], "Si107": [-0.5, 2.09, -4.29], "O194": [-1.56, 3.36, 3.23], "Si157": [4.23, -2.49, -0.12], "Si154": [4.12, 2.84, 0.02], "O197": [3.16, 3.75, -0.92], "Si132": [-0.91, 4.6, 2.46], "H129": [2.69, 1.36, 4.43], "O128": [3.09, 2.22, 4.32], "O222": [4.3, 3.66, 1.39], "O190": [0.42, 5.06, 3.21], "O191": [2.99, 5.43, 3.06], "Si156": [4.38, 4.72, 2.61]}, "top, those over 0.1 Å from the start": {"H233": [0.0, 0.0, 0.0], "H232": [1.26, 0.13, 0.51], "H129": [2.68, 1.41, 4.33]}, "end, those over 0.1 Å from the start": {"H233": [0.36, 0.04, -1.89], "H232": [1.29, 0.19, 0.8], "O193": [-0.02, 2.44, -1.01], "Si122": [2.53, 0.12, 0.01], "Si113": [1.92, 0.16, -2.24], "O228": [3.39, 1.44, 0.37], "H129": [2.71, 1.39, 4.29]}}, "other_routes_in_r²SCAN": ["Its top lies 0.04 eV under the given one's, and in it Si122–H232 doesn't change as named.", "Its top lies 0.02 eV over the given one's."], "run_times": ["r²SCAN relaxation in our DFT code (231 atoms): 51 s on 16 vCPUs (AMD EPYC).", "r²SCAN single point with a search for lower states in our DFT code, 5 runs (230 to 232 atoms): 155 to 397 s each on 16 vCPUs (AMD EPYC, Intel Xeon).", "sketches of the reaction's routes from a model of springs: 3 s on 2 vCPUs (Intel Xeon).", "searches for saddles and their ends with a learned potential, and not DFT (232 atoms): 80 s on one shared H100.", "r²SCAN single point in our DFT code, 3 runs (232 atoms): 68 to 96 s each on 16 vCPUs (AMD EPYC).", "r²SCAN relaxation of a reaction's end in our DFT code, 7 runs (230 to 232 atoms): 114 to 269 s each on 16 vCPUs (AMD EPYC, Intel Xeon).", "r²SCAN elastic band in our DFT code, 3 runs (232 atoms): 1,107 to 2,920 s each on 32 vCPUs (AMD EPYC, Intel Xeon).", "HSE06 relaxation in our DFT code (231 atoms): 279 s on 16 vCPUs (AMD EPYC).", "HSE06 single point with a search for lower states in our DFT code, 5 runs (230 to 232 atoms): 31 to 43 s each on one H200.", "HSE06 relaxation of a reaction's end in our DFT code, 3 runs (230 to 232 atoms): 17 to 23 s each on one H200.", "HSE06 elastic band in our DFT code (232 atoms): 246 s on one H200.", "HISS single point with a search for lower states in our DFT code, 5 runs (230 to 232 atoms): 48 to 83 s each on one H200.", "RPBE single point with a search for lower states in our DFT code, 5 runs (230 to 232 atoms): 108 to 248 s each on 16 vCPUs (AMD EPYC, Intel Xeon).", "r²SCAN+rVV10 single point with a search for lower states in our DFT code, 5 runs (230 to 232 atoms): 125 to 346 s each on 16 vCPUs (AMD EPYC, Intel Xeon).", "LC-ωPBE single point with a search for lower states in our DFT code, 5 runs (230 to 232 atoms): 63 to 93 s each on one H200.", "r²SCAN displacements of hydrogen in our DFT code, 3 runs (232 atoms): 623 to 762 s each on 16 vCPUs (AMD EPYC, Intel Xeon)."]}